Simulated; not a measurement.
{"formula": "FeWO4", "space_group": "P2/c", "property": "relaxed structure and ground state", "method": {"name": "r²SCAN", "program": "dft", "spin_orbit_shift_from": {"band gap": "r²SCAN+SOC", "formation energy": "r²SCAN+SOC"}, "in_general": "The crystal is relaxed with density functional theory in a plane-wave PAW code, using r²SCAN, a meta-GGA functional, with spin. DFT starts from a learned potential's guess (PET-MAD or PET-OMat) where that lies near the starting structure, and from the starting structure too where the guess goes far. A few collinear magnetic orders are tried wherever a moment survives, and the relaxation keeps the starting symmetry unless such an order lowers it. All this is at 0 K, for perfectly ordered crystals, without zero-point energy, spin–orbit coupling, a Hubbard U or long-range dispersion forces."}, "caution": "Some of these results are doubtful; see the notes after them.", "values": {"volume_Å3_per_atom": 11.02, "density_g_per_cm3": 7.63, "formation_energy_eV_per_atom": -2.045, "cohesive_energy_eV_per_atom": 6.04, "band_gap_eV": 0.51, "least_direct_gap_eV": 0.58, "formation_energy_with_spin_orbit_eV_per_atom": -2.036, "band_gap_with_spin_orbit_eV": 0.49, "magnetic_order": "antiferromagnetic", "net_spin_moment_μB_per_formula_unit": 0.0, "largest_atomic_spin_moment_μB": 3.38}, "structure": {"cell": {"a": 4.687, "b": 5.703, "c": 4.948, "beta": 89.46}, "sites": [["Fe", "2e", 0, 0.165, 0.25], ["W", "2f", 0.5, 0.6796, 0.25], ["O", "4g", 0.2442, 0.1244, 0.602], ["O", "4g", 0.2828, 0.3921, 0.0697]], "relaxed_in": "r²SCAN", "starting_structure": "a measured one from the Crystallography Open Database", "before_relaxation": {"space_group": "P2/c", "cell": {"a": 4.73, "b": 5.703, "c": 4.952, "beta": 90}, "sites": [["Fe", "2e", 0, 0.1744, 0.25], ["W", "2f", 0.5, 0.6799, 0.25], ["O", "4g", 0.2462, 0.1256, 0.6096], ["O", "4g", 0.2841, 0.395, 0.066]]}}, "measured": ["Measured at an unlisted temperature: a = 4.730 Å, b = 5.703 Å, c = 4.952 Å and β = 90.00° (Zeitschrift für Kristallographie 124, 192, 1967; COD 9008124). The relaxed volume is 1.0% smaller. In the measured cell, the relaxed fractional coordinates put every atom within 0.06 Å of its measured place."], "notes_on_the_results": {"notes": ["Relaxed FeWO₄: space group P2/c, 12 atoms in the primitive cell, 11.02 Å³ per atom, 7.63 g/cm³", "Neighbours: Fe has 6 O (2 at 2.05, 2 at 2.11 and 2 at 2.13 Å) [FeO₆ octahedron, angles 79 to 102°]. W has 6 O (2 at 1.80, 2 at 1.92 and 2 at 2.13 Å) [WO₆ octahedron, uneven bonds, angles 75 to 103°]. O1 has 1 W at 1.80 Å and 2 Fe at 2.11 and 2.13 Å. O2 has 2 W at 1.92 and 2.13 Å and 1 Fe at 2.05 Å. The shortest Fe–Fe distance is 3.11 Å, W–W 3.21 Å and Fe–W 3.51 Å.", "Formation energy: −2.045 eV per atom, from ferromagnetic bcc Fe (space group Im-3m), bcc W (space group Im-3m) and O₂ molecules.", "Cohesive energy: 6.04 eV per atom, from free atoms. The elements' own are Fe 4.67, W 7.97, O 2.84. The calculated values leave out spin–orbit coupling, which lowers the cohesive energy of this crystal by 0.08 eV per atom, to 5.96. That estimate combines the change in its formation energy with those in the elements' own cohesive energies.", "Magnetism: antiferromagnetic, with no net moment. Spins are opposed in half of the Fe–Fe pairs at 3.11 Å. The spins form (101) layers 1.7 Å apart, two up and two down. The moments within atomic spheres, whose radii are about 0.4 of each atom's shortest bond and so grow with it, are Fe ±3.38; O1 ±0.03 and 0.00; O2 ±0.03 μB.", "This is the lowest state found from 15 collinear starts. On the structure to which parallel spins first relaxed, rougher runs with fewer k-points give the states these energies in meV per Fe, by the share of Fe–Fe pairs that are opposed: none at 3.05 Å, all at 4.61 Å, all at 4.68 Å and all at 5.68 Å, −82; half at 3.05 Å, half at 4.61 Å, half at 4.68 Å and all at 5.68 Å, −75; this order (half at 3.05 Å, half at 4.61 Å, all at 4.68 Å and none at 5.68 Å), −74; half at 3.05 Å, half at 4.61 Å, all at 4.68 Å and all at 5.68 Å, −72; all at 3.05 Å, all at 4.61 Å, none at 4.68 Å and none at 5.68 Å, −56; parallel, 0. With each relaxed and with the full k-points, this state lies 14.1 meV per Fe below parallel spins. The order that is lowest in the list was relaxed too, and ended clearly higher. The list leaves out further states, from −69 up. In the list, the state at 0 is a metal.", "Parallel spins gain 77 meV per Fe by a distortion that changes the crystal's symmetry, to which an opposed order led, and the comparison allows for that.", "This order strains the crystal by up to 1.5% and shifts atoms by up to 0.04 Å, which is averaged out in the structure above. Before that averaging, Fe has 6 O at 2.01 to 2.17 Å.", "The list is from before parallel spins gained 77 meV per Fe, so its differences hold much of that gain, and aren't couplings of the spins.", "Band gap (r²SCAN): 0.51 eV, indirect. The least direct gap is 0.58 eV. That is in the zone of the magnetic cell, which is twice as large as the crystal's primitive cell and folds its bands.", "Band gap in r²SCAN, with spin–orbit coupling: 0.49 eV, against 0.51 eV without it.", "Spin moments in μB with the coupling (and without it, on the same k-mesh), given without their signs, and started from the ground state's own along c: Fe 3.38 (3.38). Orbital moments aren't counted.", "In r²SCAN the coupling raises the formation energy by 0.009 eV per atom, to −2.036."]}, "run_times": {"this_calculation": ["r²SCAN single point, 8 runs (12 atoms): from 12 s (150 k-points, light settings) to 65 s (150 k-points, spin-polarised, light settings) on 4 vCPUs (Intel Xeon), summing to 5.9 min.", "r²SCAN single point, 20 runs (spin-polarised): from 8 s (24 atoms, 72 k-points, light settings) to 69 s (48 atoms, 96 k-points) on 16 vCPUs, summing to 8.3 min.", "r²SCAN relaxation, 9 runs (spin-polarised): from 44 s (24 atoms, 144 k-points, 2 steps) to 6.9 min (24 atoms, 160 k-points, 12 steps) on 16 vCPUs, summing to 35 min.", "r²SCAN single point with band energies, 2 runs (24 atoms, 192 k-points, spin-polarised): 58 s (bands at 46 k-points) and 1.7 min (bands at 222 k-points) on 16 vCPUs (AMD EPYC).", "r²SCAN+SOC single point with band energies (24 atoms, 48 k-points, bands at 16 k-points): 3.4 min on 16 vCPUs (AMD EPYC).", "Together these used 14 vCPU-hours."]}}